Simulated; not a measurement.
{"conductor": "Nb (bcc)", "boundary": "Σ9 (110) twist boundary", "disorientation_deg": 38.9, "series": ["The resistance of grain boundaries in Nb (bcc): twist on (110)", "The resistance of the Σ9 (110) twist boundary in cubic conductors"], "method": "Landauer transmission at zero bias between two semi-infinite perfect crystals, from plane-wave PAW DFT in our DFT code, in r²SCAN, PBEsol and LAK (the meta-GGA of Lebeda, Aschebrock and Kümmel), all on one structure. The junction's potential comes from a slab of 189 atoms, with about 15 Å or more of each crystal, k-points that span 38 Å or more, a Gaussian smearing of 0.1 eV and no search for lower electronic states. Each crystal's potential comes from a bulk run of its own. The plane waves fade out smoothly around 330 eV in r²SCAN, 300 eV in PBEsol and 570 eV in LAK. The conductance per area, G, is averaged over the electrons' energies at 300 K, with the atoms at rest, and is summed over 321 inequivalent k-points in r²SCAN, which the program refined. With G₁ and G₂ the perfect crystals' ballistic conductances, the specific resistance is 1/G − (1/G₁ + 1/G₂)/2, a formula that takes the arriving electrons' directions to be randomised. 1 fΩ m² is 10⁻¹⁵ Ω m². In r²SCAN, PBEsol and LAK we left out the program's second self-consistent run, at 300 K and on refined k-points.", "structure_found_by": "The clean boundary is flat, ordered and at 0 K. 4,442 trials on interatomic potentials, ranked by the learned potential PET-MAD, proposed its forms. r²SCAN relaxed the best in a periodic bicrystal, whose boundaries are about 15 Å apart, and this is the lowest that ended soundly, or the simplest that ties with it. It was then set between two perfect crystals at r²SCAN's lattice, which were held at the offset of that bicrystal's grains, and r²SCAN relaxed the 21 Å between them again, in a slab with about 7 Å or more of each.", "tests": "On 15 ordered grain boundaries in 11 conductors, 25 Å of each crystal in the slab changed the resistance by at most 0.5%. Relaxing a region about 10 Å thicker around each of those boundaries changed its resistance by at most 2%. As a second code, SIESTA with TBtrans repeated 200 of our smaller ordered boundaries in PBEsol, on the same structures and by the same formula. Of those, 95 had a guest, and 183 were drawn at random. It gave no result on 2 more. Our DFT code's whole resistance differed from SIESTA's by a median 1.3%, and by at most 20%.", "lab_check": "This method missed its lab check. As a share of what measured polycrystals show for each boundary crossed, which is itself uncertain by up to twofold, the median resistance of clean coincidence boundaries was about 90% in Al, 20% in Cu and 20% in Ni. Against less certain measurements it was about 50% in Au and 80% in Mo. Aluminium's coherent twin resisted 9 times as much as in its one measurement, in each of two programs. Earlier studies by this method missed too, as real boundaries in bulk metals resisted more than the calculated ones.", "results": {"r²SCAN": {"specific_resistance_fOhm_m2": 0.703, "conductance_per_fOhm_m2": 0.8078, "perfect_crystal's_ballistic_conductance_per_fOhm_m2": 1.87, "percent_of_channels_reflected": 56.8, "percent_that_must_reflect_for_want_of_a_channel_at_the_same_wavevector_of_this_cell": 6.5, "program's_estimate_of_the_k_sum's_error_in_the_conductance_percent": 0.6}, "PBEsol": {"specific_resistance_fOhm_m2": 0.671, "conductance_per_fOhm_m2": 0.8325, "perfect_crystal's_ballistic_conductance_per_fOhm_m2": 1.89, "percent_of_channels_reflected": 55.9, "percent_that_must_reflect_for_want_of_a_channel_at_the_same_wavevector_of_this_cell": 6.0, "program's_estimate_of_the_k_sum's_error_in_the_conductance_percent": 0.5}, "LAK": {"specific_resistance_fOhm_m2": 0.739, "conductance_per_fOhm_m2": 0.7803, "perfect_crystal's_ballistic_conductance_per_fOhm_m2": 1.84, "percent_of_channels_reflected": 57.7, "percent_that_must_reflect_for_want_of_a_channel_at_the_same_wavevector_of_this_cell": 6.0, "program's_estimate_of_the_k_sum's_error_in_the_conductance_percent": 0.6}}, "range_across_methods_as_percent_of_their_mean": 9.6, "resistivity_that_one_such_boundary_across_a_line_every_10_nm_would_add_uOhm_cm": {"r²SCAN": 7.03, "PBEsol": 6.71, "LAK": 7.39}, "copper_calculated_likewise": {"boundary": "Σ5 (210)[001] symmetric tilt boundary", "specific_resistance_fOhm_m2": {"r²SCAN": 0.142, "PBEsol": 0.14, "LAK": 0.146}, "this_boundary's_over_that": {"r²SCAN": 5.0, "PBEsol": 4.8, "LAK": 5.1}}, "the_boundary": {"about": "In r²SCAN, for the clean boundary in the periodic bicrystal. A bond joins atoms within 3.99 Å. An atom is disturbed if its neighbours lie, as a root mean square, over a tenth of the shortest bond from their places in either grain.", "lattice_constants_A": [3.303, 3.303, 3.303], "energy_J_m2": 0.555, "excess_volume_A3_per_A2": 0.11, "repeat's_area_A2": 69.4, "the_boundary's_plane_is": "no mirror or glide plane", "disturbed_atoms_per_nm2": 30.2, "net_bonds_missing_per_nm2": 0.0, "shortest_distances_A": {"bicrystal": {"Nb–Nb": 2.77}, "bulk": {"Nb–Nb": 2.86}}}, "its_electrons": {"method": "r²SCAN", "percent_reflected_at_0.15_eV_below_the_Fermi_level_at_it_and_0.15_eV_above": [56, 57, 58], "least_and_most_Bader_charge_e": {"between_the_crystals": {"Nb": [-0.09, 0.05]}, "in_the_lower_crystal": {"Nb": -0.01}}}, "structure": {"repeat_in_the_plane_A": [[7.0076, 4.9551, 0.0], [-7.0076, 4.9551, 0.0]], "lower_crystal": {"fills_the_heights_below_A": 4.723, "vectors_A": [[0.7786, -2.7529, 0.0], [2.3359, 1.6517, 0.0], [-1.5572, 0.5506, 2.3359]], "atoms_A": [["Nb", 2.725, 7.708, 5.891]]}, "atoms_between_A": [["Nb", 2.732, 7.708, 5.892], ["Nb", -1.94, 4.404, 5.885], ["Nb", 0.396, 6.056, 5.885], ["Nb", 3.499, 4.956, 5.884], ["Nb", -1.173, 1.652, 5.892], ["Nb", 1.163, 3.304, 5.885], ["Nb", -2.724, 7.157, 5.89], ["Nb", -0.388, 8.811, 5.89], ["Nb", -5.06, 5.504, 5.89], ["Nb", -2.723, 2.203, 8.227], ["Nb", -0.388, 3.855, 8.224], ["Nb", 5.068, 4.403, 8.227], ["Nb", 1.949, 5.506, 8.224], ["Nb", 2.732, 2.755, 8.23], ["Nb", 1.165, 8.258, 8.233], ["Nb", 0.397, 1.102, 8.233], ["Nb", -3.507, 4.956, 8.227], ["Nb", -1.171, 6.604, 8.231], ["Nb", -1.178, 1.653, 10.556], ["Nb", -2.722, 7.157, 10.555], ["Nb", 2.742, 7.707, 10.556], ["Nb", 1.147, 3.302, 10.559], ["Nb", 0.417, 6.057, 10.559], ["Nb", 3.49, 4.938, 10.564], ["Nb", -1.926, 4.422, 10.564], ["Nb", -5.05, 5.512, 10.569], ["Nb", -0.394, 8.803, 10.569], ["Nb", -2.721, 2.202, 12.834], ["Nb", 1.974, 5.493, 12.881], ["Nb", -0.408, 3.865, 12.88], ["Nb", 2.785, 2.813, 12.894], ["Nb", 0.48, 1.181, 12.897], ["Nb", -1.218, 6.547, 12.893], ["Nb", 1.088, 8.179, 12.897], ["Nb", -3.581, 4.899, 12.914], ["Nb", 5.149, 4.461, 12.913], ["Nb", -1.441, 1.465, 15.24], ["Nb", -3.996, 2.941, 15.24], ["Nb", 0.785, 3.162, 15.288], ["Nb", -6.223, 4.68, 15.288], ["Nb", 3.337, 4.681, 15.288], ["Nb", -1.767, 4.682, 15.288], ["Nb", 0.785, 6.201, 15.288], ["Nb", -3.998, 6.42, 15.336], ["Nb", -1.442, 7.896, 15.335], ["Nb", 5.151, 4.9, 17.661], ["Nb", -3.579, 4.462, 17.662], ["Nb", 1.09, 1.182, 17.678], ["Nb", 0.482, 8.18, 17.678], ["Nb", -1.215, 2.814, 17.681], ["Nb", 2.788, 6.548, 17.682], ["Nb", 1.977, 3.866, 17.695], ["Nb", -0.405, 5.495, 17.695], ["Nb", -2.718, 7.158, 17.741], ["Nb", -5.044, 3.849, 20.006], ["Nb", -0.388, 0.558, 20.006], ["Nb", -1.921, 4.939, 20.011], ["Nb", 1.153, 6.059, 20.017], ["Nb", 3.496, 4.423, 20.011], ["Nb", -4.26, 6.609, 20.019], ["Nb", -1.172, 7.708, 20.019], ["Nb", 0.423, 3.303, 20.017], ["Nb", -2.716, 2.204, 20.021], ["Nb", 1.174, 1.104, 22.343], ["Nb", -2.714, 7.159, 22.348], ["Nb", 0.405, 8.26, 22.343], ["Nb", 2.741, 6.606, 22.345], ["Nb", -0.379, 5.507, 22.352], ["Nb", -1.162, 2.757, 22.345], ["Nb", -3.498, 4.405, 22.349], ["Nb", 1.958, 3.856, 22.352], ["Nb", 5.077, 4.958, 22.349], ["Nb", -0.377, 0.552, 24.686], ["Nb", 0.408, 3.306, 24.69], ["Nb", 1.174, 6.059, 24.69], ["Nb", -5.049, 3.858, 24.686], ["Nb", -4.264, 6.61, 24.683], ["Nb", 3.51, 4.407, 24.691], ["Nb", -2.713, 2.205, 24.686], ["Nb", -1.928, 4.958, 24.691], ["Nb", -1.162, 7.71, 24.683]], "upper_crystal": {"fills_the_heights_above_A": 25.852, "vectors_A": [[2.3359, -1.6517, 0.0], [0.7786, 2.7529, 0.0], [-1.5572, -0.5506, 2.3359]], "atoms_A": [["Nb", -5.826, 6.059, 22.348]]}}, "run_times": ["r²SCAN relaxation between two leads, in our DFT code (135 atoms): 214 s on 32 vCPUs (AMD EPYC).", "r²SCAN transmission in our DFT code (189 atoms): 190 s on one H100.", "PBEsol transmission in our DFT code (189 atoms): 187 s on one H100.", "LAK transmission in our DFT code (189 atoms): 294 s on one H100."]}